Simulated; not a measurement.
{"formula": "Pd2ZrTe4", "space_group": "Cmcm", "property": "relaxed structure and formation energy", "method": {"name": "r²SCAN", "program": "dft", "known_error": "On compounds other than oxides and halides in our tests, it missed measured formation enthalpies by 0.06 eV per atom and volumes by 1.6% on average. Its competing phases and elements may have used any of our builds. Put on one zero, their energies agreed within 0.13 meV per atom in nine of ten, but about one magnetic run in fifty ended in another state."}, "notes": ["A learned potential took the relaxation's first steps, and DFT finished it. No distortion of lower symmetry was looked for, except any that an order of spins or orbitals brings, so the crystal may be unstable against one.", "The values with spin–orbit coupling rest on a further run, with no atom moved. All the others leave it out.", "The hull is built from a list of measured and predicted phases of these elements, in the same method. Most of those were relaxed by a learned potential and then loosely by DFT, which in a few left the potential's cell as it was.", "In our tests the cohesive energies of 22 transition metals missed by 0.4 eV per atom on average, and a compound carries its elements' errors in proportion.", "The states at the Fermi level are averaged over about 0.1 eV.", "A label such as Te1 counts that element's sites, in the structure's order.", "Our list of phases has no other structure of this formula, so none was compared."], "values": {"formation_energy_eV_per_atom": -0.561, "energy_above_hull_meV_per_atom": 109, "cohesive_energy_eV_per_atom": 3.84, "band_gap_eV": 0.0, "states_at_fermi_level_per_eV_per_atom": 0.27, "unenhanced_sommerfeld_coefficient_mJ_per_K2_per_mol_of_atoms": 0.63, "density_g_per_cm3": 7.81, "volume_Å3_per_atom": 24.75, "magnetic_order": "none", "formation_energy_with_spin_orbit_eV_per_atom": -0.553, "band_gap_with_spin_orbit_eV": 0.0, "states_at_fermi_level_with_spin_orbit_per_eV_per_atom": 0.29, "dimensions_of_bonding": 3, "is_polar": false, "nearest_neighbours_Å": {"Pd–Te": 2.65, "Zr–Te": 2.92}, "neighbours": {"Pd": "6 Te at 2.65 to 2.88 Å [PdTe₆ octahedron, angles 83 to 100°]", "Zr": "8 Te (2 at 2.92, 4 at 2.95 and 2 at 3.66 Å)", "Te1": "4 Pd at 2.82 Å and 2 Zr at 3.66 Å", "Te2": "2 Pd at 2.65 Å (123° apart) and 2 Zr at 2.92 Å", "Te3": "3 Pd (1 at 2.67 and 2 at 2.88 Å) and 2 Zr at 2.95 Å"}, "shortest_distances_of_other_pairs_Å": {"Pd–Pd": 3.92, "Zr–Zr": 3.92}, "lowest_mixture_of_other_formulas": [{"formula": "ZrTe2", "space_group": "P-3m1", "share_of_atoms": 0.429, "formation_energy_eV_per_atom": -1.065, "structure_is_from": "the Materials Project"}, {"formula": "Pd3Te2", "space_group": "R32", "share_of_atoms": 0.357, "formation_energy_eV_per_atom": -0.398, "structure_is_from": "OQMD"}, {"formula": "PdTe2", "space_group": "P-3m1", "share_of_atoms": 0.214, "formation_energy_eV_per_atom": -0.334, "structure_is_from": "the Materials Project"}], "energy_above_that_mixture_meV_per_atom": 109}, "structure": {"cell": {"a": 3.915, "b": 13.515, "c": 13.094}, "sites": [["Pd", "8f", 0, 0.3669, 0.072], ["Zr", "4c", 0, 0.1203, 0.25], ["Te", "4a", 0, 0, 0], ["Te", "4c", 0, 0.4601, 0.25], ["Te", "8f", 0, 0.2844, 0.6131]], "relaxed_in": "r²SCAN", "before_relaxation": {"source": "a calculated one from the Alexandria database", "space_group": "Cmcm", "cell": {"a": 3.907, "b": 13.595, "c": 13.145}, "sites": [["Pd", "8f", 0, 0.3661, 0.0738], ["Zr", "4c", 0, 0.1218, 0.25], ["Te", "4a", 0, 0, 0], ["Te", "4c", 0, 0.4615, 0.25], ["Te", "8f", 0, 0.284, 0.6122]]}}, "notes_on_the_results": {"notes": ["Through its 6 Te, Pd shares edges with 5 Pd and 5 Zr, and corners with 3 Pd (Pd–Te–Pd 123 to 180°) and 2 Zr. Through its 8 Te, Zr shares faces with 2 Zr, edges with 10 Pd, and corners with 4 Pd and 2 Zr.", "The formation energy is relative to fcc Pd (ferromagnetic in r²SCAN, unlike the real metal; the moments lower that metal by about 10 meV per Pd atom), ω-Zr (lower in r²SCAN than its usual form) and trigonal Te.", "No lower state came from starting with parallel or opposed spins.", "It has no gap, as the valence and conduction bands overlap, by at least 0.51 eV.", "With spin–orbit coupling it has no gap, as the valence and conduction bands overlap by at least 0.47 eV. Without it there is none, as they overlap by at least 0.51 eV. The two overlaps come from different k-points, so a change in them needn't all be the coupling's."]}, "run_times": {"relaxation_and_ground_state": ["The learned potential PET-MAD, first guess at the structure, which DFT may not use (14 atoms): 10 s on 4 vCPUs (AMD EPYC).", "r²SCAN single point, 2 runs (14 atoms): 33 s (24 k-points, spin-polarised) and 33 s (96 k-points, light settings) on 4 vCPUs (Intel Xeon).", "r²SCAN single point, 9 runs: from 8 s (14 atoms, 96 k-points, spin-polarised, light settings) to 1.9 min (28 atoms, 48 k-points, spin-polarised, light settings) on 16 vCPUs (Intel Xeon), summing to 5.1 min.", "r²SCAN relaxation (14 atoms, 180 k-points, 5 steps): 34 s on 16 vCPUs (Intel Xeon).", "r²SCAN single point with band energies, 4 runs (14 atoms, 180 k-points): from 12 s (bands at 20 k-points) to 55 s (bands at 428 k-points) on 16 vCPUs (Intel Xeon), summing to 2.0 min.", "r²SCAN single point with density of states (14 atoms, 96 k-points, 768-point k-mesh for the density of states): 35 s on 16 vCPUs (Intel Xeon).", "r²SCAN+SOC single point with density of states (14 atoms, 96 k-points, 768-point k-mesh for the density of states): 1.9 min on 16 vCPUs (Intel Xeon).", "r²SCAN+SOC single point with band energies (14 atoms, 96 k-points, bands at 14 k-points): 45 s on 16 vCPUs (Intel Xeon).", "Together these used 3.0 vCPU-hours."]}}